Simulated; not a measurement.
{"formula": "C7H5Br2NO", "space_group": "P2_12_12_1", "property": "effective masses", "method": {"name": "r²SCAN+rVV10 without spin–orbit coupling or phonons, as the bare bands' conductivity masses, averaged over each edge's carriers at 300 K", "program": "The DFT code and BoltzTraP2 26.3.1"}, "notes": ["A carrier's mass is the harmonic mean over directions.", "The distance to the next band is the least at one k-point, among the states within 0.1 eV of the edge.", "A density-of-states mass gives the effective density of states at 300 K, and can lie under the conductivity mass where a band isn't parabolic.", "The remaining notes are on the crystal's structure and ground state.", "In a crystal of molecules, the gap in r²SCAN+rVV10 was typically 35 to 45% narrower than by G₀W₀ in our tests."], "values": {"electron_mass_mₑ": 5.9, "electron_masses_by_direction_mₑ": {"along a": 2.7, "along b": 15, "along c": 16}, "electron_density_of_states_mass_mₑ": 5.0, "effective_density_of_conduction_states_at_300_K_per_cm3": 2.8e+20, "conduction_bottom_at": "Γ", "distance_to_the_next_conduction_band_eV": 0.0, "hole_mass_mₑ": 6.7, "hole_masses_by_direction_mₑ": {"along c": 4.9, "along a": 6.8, "along b": 10}, "hole_density_of_states_mass_mₑ": 5.1, "effective_density_of_valence_states_at_300_K_per_cm3": 2.9e+20, "valence_top_at": "Γ", "distance_to_the_next_valence_band_eV": 0.0}, "structure": {"cell": {"a": 4.229, "b": 13.588, "c": 14.11}, "sites": [["C", "4a", 0.0336, 0.0818, 0.4553], ["C", "4a", 0.093, 0.9507, 0.567], ["C", "4a", 0.0763, 0.5038, 0.8659], ["C", "4a", 0.1389, 0.6356, 0.979], ["C", "4a", 0.1554, 0.9887, 0.4768], ["C", "4a", 0.1823, 0.8832, 0.3403], ["C", "4a", 0.1912, 0.5964, 0.8895], ["H", "4a", 0.069, 0.5694, 0.591], ["H", "4a", 0.1212, 0.4727, 0.7965], ["H", "4a", 0.1771, 0.3623, 0.337], ["H", "4a", 0.1524, 0.1546, 0.7927], ["H", "4a", 0.2318, 0.7072, 0.998], ["O", "4a", 0.1065, 0.3784, 0.1694], ["N", "4a", 0.1724, 0.0658, 0.909], ["Br", "4a", 0.107, 0.1359, 0.3335], ["Br", "4a", 0.2374, 0.823, 0.5976]], "relaxed_in": "r²SCAN+rVV10", "starting_structure": "a measured one from the Crystallography Open Database"}, "ground_state": {"method": "r²SCAN+rVV10", "program": "dft", "energy_above_hull_meV_per_atom": 292, "magnetic_order": "none"}, "notes_on_the_results": {"on_the_method": {"known_error": "We have no test on crystals of molecules or on bands as narrow as its electrons' and holes', whose masses depend strongly on the functional, and whose real carriers often hop as small polarons."}}, "run_times": {"this_property": ["r²SCAN+rVV10 single point with band energies, 5 runs (64 atoms, 12 k-points): from 54 s (bands at 24 k-points) to 7.0 min (bands at 320 k-points) on 16 vCPUs (Intel Xeon), summing to 17 min.", "BoltzTraP2, band interpolation and Boltzmann transport (64 atoms, 16 bands, 154 irreducible k-points): 4 s on 4 vCPUs (Intel Xeon).", "Together these used 4.6 vCPU-hours."]}}